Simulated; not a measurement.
{"formula": "Ta6NbCo6", "space_group": "R-3m", "property": "electric field gradients and quadrupole couplings", "method": {"name": "r²SCAN", "program": "dft", "known_error": "In our tests on 74 crystals, none a known magnet or with a U, 83 quadrupole couplings lay typically 10% from the measured ones, but small ones can be far off, and in four salts with nearly degenerate d orbitals Fe's Mössbauer splittings were mostly 1.6 to 3 times too large."}, "notes": ["The gradients are for atoms at rest. Vzz is the tensor's principal value of largest size. A coupling is the size of eQVzz/h, for the isotope's tabulated quadrupole moment Q (Stone, IAEA, INDC(NDS)-0833, 2021). A site's number counts its element's sites in the structure's order.", "Spin–orbit coupling is left out, which can move the gradients at and beside Ta. In our tests it moved some heavy elements' by next to nothing, and Bi's in Bi₂Se₃ by over half.", "The remaining notes are on the crystal's structure and ground state.", "r²SCAN puts the magnetic metals Cr, Fe and Co too low in energy beside many of their compounds, so one that has been made can seem unstable, most of all where that element is among its competing phases."], "caution": "Some of these results are doubtful; see the notes after them.", "structure": {"cell": {"a": 4.94, "c": 26.16}, "sites": [["Ta", "6c", 0, 0, 0.1655], ["Ta", "6c", 0, 0, 0.3458], ["Ta", "6c", 0, 0, 0.4501], ["Nb", "3a", 0, 0, 0], ["Co", "18h", 0.1627, 0.8373, 0.745]], "relaxed_in": "r²SCAN", "starting_structure": "a calculated one from the Open Quantum Materials Database"}, "values": {"sites": {"Ta1": {"Vzz_1e21_V_per_m2": -12.6, "asymmetry": 0.11, "isotope": "181Ta", "quadrupole_coupling_size_MHz": 968, "highest_NQR_line_MHz": 207}, "Ta2": {"Vzz_1e21_V_per_m2": -2.84, "asymmetry": 0.04, "isotope": "181Ta", "quadrupole_coupling_size_MHz": 218, "highest_NQR_line_MHz": 46.7}, "Ta3": {"Vzz_1e21_V_per_m2": 22.7, "asymmetry": 0.01, "isotope": "181Ta", "quadrupole_coupling_size_MHz": 1740, "highest_NQR_line_MHz": 373}, "Nb": {"Vzz_1e21_V_per_m2": -1.36, "asymmetry": 0.45, "Vzz_axis": "at 46° to its shortest bond (to Co)", "isotope": "93Nb", "quadrupole_coupling_size_MHz": 10.5, "highest_NQR_line_MHz": 1.72}, "Co": {"Vzz_1e21_V_per_m2": -1.8, "asymmetry": 0.42, "isotope": "59Co", "quadrupole_coupling_size_MHz": 18.3, "highest_NQR_line_MHz": 3.84}}}, "ground_state": {"method": "r²SCAN", "program": "dft", "energy_above_hull_meV_per_atom": 60, "magnetic_order": "ferrimagnetic", "kind_of_order_is_decided_in_this_method": false}, "notes_on_the_results": {"notes": ["By Löwdin's projections, Nb's d orbitals hold 4.58 electrons, and dxy + dx²−y² − (dxz + dyz)/2 − dz² is −0.01, with z along the axis of Vzz. These counts move charge from anions to cations, so they compare only between sites with like neighbours, and to about 0.03 electron. A positive imbalance makes Vzz more positive, but uneven p orbitals, which aren't counted, often outweigh it.", "At Ta1, Ta2, Ta3 and Co, a coarser mesh of k-points may change the gradient by up to a quarter, or by 0.04 × 10²¹ V/m² where it is small.", "The gradients are those of the magnetic state, whose order, uneven filling of the orbitals or slight distortion can give a site a gradient or an asymmetry that the structure's symmetry forbids. Where it makes a site's atoms differ, the largest is given. Vzz runs from −1.80 to +1.33 at Co. An NQR line leaves out the hyperfine field of that order, which would split it.", "The remaining notes are on the crystal's structure and ground state.", "The magnetic order is undecided, since the lowest states are too close to rank with confidence. DFT often gives a metal weak moments that the real one lacks, so this one's may not be real.", "In its magnetic order, a distortion strains the crystal by up to 0.7%, which is averaged out in the structure that is given."]}, "run_times": {"this_property": ["r²SCAN single point with electric field gradients, 2 runs (13 atoms, spin-polarised): 2.4 min (500 k-points) and 4.3 min (1,014 k-points) on 16 vCPUs (AMD EPYC).", "r²SCAN single point (13 atoms, 500 k-points, spin-polarised): 3.0 min on 16 vCPUs (AMD EPYC).", "Together these used 2.6 vCPU-hours."]}}